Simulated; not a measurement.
{"formula": "Ba5SiO4Br6", "space_group": "C2/c", "property": "relaxed structure and formation energy", "method": {"name": "r²SCAN+rVV10", "program": "dft", "known_error": "On compounds with a large volume per atom in our tests, it missed measured formation enthalpies by 0.06 eV per atom and volumes by 1.7% on average. Its competing phases and elements may have used any of our builds. Put on one zero, their energies agreed within 0.13 meV per atom in nine of ten, but about one magnetic run in fifty ended in another state."}, "notes": ["A learned potential took the relaxation's first steps, and DFT finished it. No distortion of lower symmetry was looked for, except any that an order of spins or orbitals brings, so the crystal may be unstable against one.", "The hull is built from a list of measured and predicted phases of these elements, in the same method. Most of those were relaxed by a learned potential and then loosely by DFT, which in a few left the potential's cell as it was.", "A label such as Ba1 counts that element's sites, in the structure's order.", "Our list of phases has no other structure of this formula, so none was compared.", "The gap in r²SCAN+rVV10 is typically 20 to 30% too narrow, by our tests."], "structure": {"cell": {"a": 9.69, "b": 15.154, "c": 12.073, "beta": 105.18}, "sites": [["Ba", "4e", 0, 0.7095, 0.25], ["Ba", "8f", 0.0501, 0.122, 0.4839], ["Ba", "8f", 0.1598, 0.4242, 0.1349], ["Si", "4e", 0, 0.9251, 0.25], ["O", "8f", 0.0773, 0.0195, 0.8658], ["O", "8f", 0.1185, 0.1402, 0.7158], ["Br", "4c", 0.25, 0.25, 0], ["Br", "4e", 0, 0.2564, 0.25], ["Br", "8f", 0.134, 0.3496, 0.5507], ["Br", "8f", 0.1879, 0.4678, 0.8675]], "relaxed_in": "r²SCAN+rVV10", "before_relaxation": {"source": "a calculated one from the Materials Project", "space_group": "C2/c", "cell": {"a": 9.99, "b": 15.512, "c": 12.172, "beta": 104.8}, "sites": [["Ba", "4e", 0, 0.7098, 0.25], ["Ba", "8f", 0.055, 0.1213, 0.4832], ["Ba", "8f", 0.1648, 0.4229, 0.1361], ["Si", "4e", 0, 0.9246, 0.25], ["O", "8f", 0.0757, 0.0204, 0.8656], ["O", "8f", 0.1162, 0.1399, 0.7149], ["Br", "4c", 0.25, 0.25, 0], ["Br", "4e", 0, 0.2557, 0.25], ["Br", "8f", 0.1309, 0.3506, 0.5489], ["Br", "8f", 0.1843, 0.4672, 0.8665]]}}, "values": {"formation_energy_eV_per_atom": -2.902, "energy_above_hull_meV_per_atom": 0, "cohesive_energy_eV_per_atom": 5.17, "band_gap_eV": 5.08, "gap_is_direct": true, "least_direct_gap_eV": 5.08, "density_g_per_cm3": 4.88, "volume_Å3_per_atom": 26.73, "magnetic_order": "none", "dimensions_of_bonding": 3, "is_polar": false, "nearest_neighbours_Å": {"Si–O": 1.63, "Ba–O": 2.61, "Ba–Br": 3.15}, "neighbours": {"Ba1": "2 O at 2.63 Å (60° apart), 6 Br (2 at 3.15, 2 at 3.35 and 2 at 3.39 Å) and 1 Si at 3.27 Å", "Ba2": "3 O (1 at 2.63, 1 at 2.72 and 1 at 2.90 Å), 6 Br at 3.23 to 3.68 Å and 1 Si at 3.45 Å", "Ba3": "2 O at 2.61 and 2.69 Å (61° apart), 7 Br at 3.20 to 3.74 Å and 1 Si at 3.22 Å", "Si": "4 O (2 at 1.63 and 2 at 1.65 Å) [SiO₄ tetrahedron, angles 106 to 118°]", "O1 and O2": "1 Si at 1.63 to 1.65 Å and 3 Ba at 2.61 to 2.90 Å", "Br1": "6 Ba (2 at 3.34, 2 at 3.39 and 2 at 3.54 Å)", "Br2": "4 Ba (2 at 3.41 and 2 at 3.45 Å)", "Br3": "5 Ba at 3.15 to 3.59 Å", "Br4": "6 Ba at 3.20 to 3.74 Å"}, "shortest_distances_of_other_pairs_Å": {"Ba–Ba": 3.87}, "lowest_mixture_of_other_formulas": [{"formula": "Ba3SiO4Br2", "space_group": "P2_1/c", "share_of_atoms": 0.625, "formation_energy_eV_per_atom": -3.099, "structure_is_by_analogy": true}, {"formula": "BaBr2", "space_group": "Pnma", "share_of_atoms": 0.375, "formation_energy_eV_per_atom": -2.556, "structure_is_from": "the Materials Project"}], "energy_above_that_mixture_meV_per_atom": -6}, "notes_on_the_results": {"notes": ["Through its 2 O and 6 Br, Ba1 shares faces with 6 Ba, edges with 4 Ba and 1 Si, and corners with 6 Ba. Through its 3 O and 6 Br, Ba2 shares faces with 5 Ba, edges with 4 Ba and 1 Si, and corners with 8 Ba and 1 Si. Through its 2 O and 7 Br, Ba3 shares faces with 7 Ba, edges with 3 Ba and 1 Si, and corners with 7 Ba. Through its 4 O, Si shares edges with 5 Ba, and corners with 2 Ba.", "The formation energy is relative to bcc Ba, diamond Si, O₂ molecules and solid Br₂.", "The relaxed crystal is itself among the listed phases, one from the Materials Project, and the Materials Project or the COD lists a sample in its space group.", "No moments survive from a start with parallel spins.", "The band gap is direct, at Γ."]}, "run_times": {"relaxation_and_ground_state": ["The learned potential PET-MAD, first guess at the structure, which DFT may not use (32 atoms): 15 s on 4 vCPUs (AMD EPYC).", "r²SCAN+rVV10 single point, 2 runs (32 atoms): 15 s (12 k-points, spin-polarised) and 17 s (45 k-points) on 16 vCPUs (AMD EPYC).", "r²SCAN+rVV10 relaxation (32 atoms, 12 k-points, 5 steps): 17 s on 16 vCPUs (AMD EPYC).", "r²SCAN+rVV10 single point with band energies, 2 runs (32 atoms, 12 k-points): 14 s (bands at 11 k-points) and 44 s (bands at 56 k-points) on 16 vCPUs (AMD EPYC).", "Together these used 30 vCPU-minutes."]}}